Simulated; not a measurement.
{"step": "CHC* → C2* + H*", "covered_by": "Si*, 14 in the cell, or 14.4 a nm²", "face": "CsCl-type RuSi(110)", "about": "Part of a network of reactions for the thermal atomic layer deposition of RuSi on itself. The slab was cut from the crystal at rev-vdW-DF2's lattice (a = 2.931 Å), and is 6.3 Å thick, with its lowest 50% of atoms held and Ru and Si outermost. In rev-vdW-DF2 it had the lowest surface energy of 8 endings of 5 low-index faces that aren't polar, each in its smallest cell, at chemical potentials midway between those of the film's equilibria with its two neighbouring solids. In rev-vdW-DF2's tests of this slab with Cl, CO and an adatom, a finer k-mesh than the energies' moved an energy of adsorption by up to 0.03 eV (1.5%), a wider cell (where the site was the same) by 0.02 eV (1.1%), and more held layers by 0.04 eV (2.2%), where the percentages are of those energies' mean size. The film is taken to be this form of the crystal, though it may grow in another, or be amorphous.", "method": "Plane-wave PAW DFT in our DFT code. rev-vdW-DF2 made the structures and vibrations, from starts that learned potentials proposed, and r²SCAN+rVV10, optB88-vdW and RPBE are single points on those structures. optB88-vdW is close kin to rev-vdW-DF2, so their agreement shows little. RPBE has no dispersion, so it binds large fragments too weakly, to the slab and to each other. A star marks what is adsorbed. Energies are electronic, with no zero-point energy unless they say so. PET-MAD ran with D3 dispersion. The slab is Ru32Si32, with its lowest 32 atoms held, in a cell of 0.97 nm² by 25 Å, with a dipole correction. Its k-mesh is 2×2 shifted for structures and 3×3 for energies, which are extrapolated from a Gaussian smearing of 0.2 eV. Each energy had a search for lower electronic states. rev-vdW-DF2's also tested for a magnet, and the other methods have spin only where it found one. In a bond or a structure the slab's atoms are marked (s) and the layer's (l), and z is from the slab's highest atom under the layer alone. Atoms count as bonded within 1.22 times the sum of their covalent radii plus 0.1 Å, and hollows of different stacking aren't told apart. Wavenumbers are with the slab held still, so by the reduced mass the stretch of a bond to one of its atoms is too low, by up to about half where that atom is much the lighter. The layer is held still too, so the stretch of a heavy atom's bond to one of its light atoms can be several times too low. The layer serves as the surface. Its atoms stay near their places in the lowest arrangement found in which all touch the slab, and none of the slab's moves by over about 1.8 Å. Each energy is taken against that layer alone. Whatever the equation names is added to the whole layer. Whether such a layer would form, or last at a process's temperature, isn't tested here. Each reactant and product is at its lowest found, in a cell of its own with the whole layer.", "the_layer_alone_in_rev-vdW-DF2": {"copies_by_their_bonds": {"Si to 1 Ru and 1 Si": 10, "Si to 2 Ru and 1 Si": 4}, "contacts_of_bonding_length_between_copies": {"Si–Si": 22}}, "search": "The learned potential PET-MAD began 18 scans and 40 guesses with the bonds half made, and refined the lowest. DFT tried 2 of its lowest paths, and a lower one may exist. Moves between sites are taken to be faster than the step.", "known_errors": ["Against 15 barriers of small molecules on Ru, Rh, Ir and NiAl, derived from measurements (three are those of functionals that match molecular beams, one of them RPBE), the mean absolute error was 0.41 eV (46% of the mean size) in rev-vdW-DF2, 0.50 (55%) in r²SCAN+rVV10, 0.35 (39%) in optB88-vdW and 0.16 (18%) in RPBE. On average rev-vdW-DF2 put the 7 from the gas 0.56 eV (77%) too low, the 5 splittings on the surface 0.29 eV (31%) too low and the 3 recombinations 0.28 eV (22%) too high. In rev-vdW-DF2, 29 differences between them of over 0.2 eV (0.87 on average) were 58% off, and 86% had the right sign. So rev-vdW-DF2 missed our pass mark (0.2 eV and 25%, with differences under 50% off and 85% right in sign). RPBE met it. Trends between faces are barely tested. No measured case had a halogen, a precursor or a large ligand, or was on Mo or a silicide.", "That check is of clean faces. Among spectators only two values were checked, water's binding among O on Ru and CO's barrier to burning among O on Rh (with 0.44 of a layer, against the measured 0.5), and the mean absolute error was 0.18 eV (20% of the mean size) in rev-vdW-DF2, 0.33 (37%) in r²SCAN+rVV10, 0.18 (21%) in optB88-vdW and 0.27 (30%) in RPBE. These are too few for a pass.", "A lower arrangement may exist. A fragment that is no step's reactant has seldom had such a start.", "Of 161 random states and tops on covered faces, a search twice as long from another seed found one lower by over 0.1 eV for 29 (18%), by 1.12 eV at most, and only a higher one for 25. It found one for 1 of the 2 that had none.", "In 14 random cases with no spin in the narrower cells, VASP's r²SCAN+rVV10 gave the saddles' heights over their two ends within 0.008 eV of this program's on average (1.0% of their mean size), and 0.04 eV at worst."], "outcome": "The top is a saddle that was converged on DFT's forces, with a negative curvature along its mode. DFT relaxations from its two sides gave the structures before and after it. Those could stop at 0.05 eV/Å, so either may be a shelf and no true minimum.", "top_above_the_reactants_eV": {"covered": {"rev-vdW-DF2": 2.01, "r²SCAN+rVV10": 2.09, "optB88-vdW": 1.92, "RPBE": 1.95, "range": "0.17 eV, 9% of their mean size (0.17 eV without RPBE)"}, "clean": {"rev-vdW-DF2": 1.57, "r²SCAN+rVV10": 1.71, "optB88-vdW": 1.4, "RPBE": 1.6}}, "top_above_the_products_eV": {"covered": {"rev-vdW-DF2": 1.32, "r²SCAN+rVV10": 1.33, "optB88-vdW": 1.33, "RPBE": 1.28, "range": "0.05 eV, 4% of their mean size (0.01 eV without RPBE)"}, "clean": {"rev-vdW-DF2": 0.71, "r²SCAN+rVV10": 0.75, "optB88-vdW": 0.66, "RPBE": 0.74}}, "reaction_energy_eV": {"covered": {"rev-vdW-DF2": 0.7, "r²SCAN+rVV10": 0.76, "optB88-vdW": 0.6, "RPBE": 0.67, "range": "0.16 eV, 23% of their mean size (0.16 eV without RPBE)", "signs": "agree"}, "clean": {"rev-vdW-DF2": 0.86, "r²SCAN+rVV10": 0.96, "optB88-vdW": 0.74, "RPBE": 0.86}}, "rise_of_the_top_from_the_clean_face_eV": {"rev-vdW-DF2": 0.28, "r²SCAN+rVV10": 0.22, "optB88-vdW": 0.22, "RPBE": 0.26, "range": "0.06 eV, 24% of their mean size (0.06 eV without RPBE)", "signs": "agree"}, "rates": {"about": "By transition-state theory, at kT/h over the highest in free energy of the top and the two sides, with no tunnelling, diffusion or count of equivalent paths. Where two fragments meet, a constant is per site, and is to be multiplied by both coverages. The adsorbate's atoms vibrate harmonically on a rigid slab, with imaginary modes and those under 50 cm⁻¹ raised to that, which understates the entropy of what is loosely bound. They leave out the layer's own vibrations and the entropy of its arrangements.", "°C": [200, 300, 400], "forward": {"rev-vdW-DF2_zero_point_change_to_the_top_eV": -0.19, "rev-vdW-DF2_prefactor_over_the_top_at_300_°C_per_s": "2.5e+13", "log10_rate_constant_per_s": {"rev-vdW-DF2": [-6.2, -2.7, -0.2], "r²SCAN+rVV10": [-7.0, -3.3, -0.8], "optB88-vdW": [-5.2, -1.9, 0.5], "RPBE": [-5.5, -2.1, 0.3], "range": [1.8, 1.4, 1.3], "range_without_RPBE": [1.8, 1.4, 1.3]}}, "backward": {"rev-vdW-DF2_zero_point_change_to_the_top_eV": -0.09, "rev-vdW-DF2_prefactor_over_the_top_at_300_°C_per_s": "1.5e+13", "log10_rate_constant_per_s": {"rev-vdW-DF2": [0.1, 2.4, 4.1], "r²SCAN+rVV10": [-0.1, 2.3, 4.0], "optB88-vdW": [0.0, 2.3, 4.0], "RPBE": [0.4, 2.7, 4.3], "range": [0.5, 0.4, 0.3], "range_without_RPBE": [0.2, 0.1, 0.1]}}}, "in_rev-vdW-DF2": {"apart": {"CHC*": "C to 3 Si; C to 2 Si", "C2*": "C to 2 Si (×2)", "H*": "H to 1 Si"}, "along_the_path": {"before": {"eV_against_the_top_on_the_structures_mesh": -1.65, "parting_C2–H3_Å": 1.1, "bonded": "C to 2 Si; C to 1 Si"}, "top": {"eV_against_the_top_on_the_structures_mesh": 0.0, "parting_C2–H3_Å": 1.79, "bonded": "C to 2 Si; C to 1 Si; H to 1 Si"}, "after": {"eV_against_the_top_on_the_structures_mesh": -0.55, "parting_C2–H3_Å": 3.46, "bonded": "C to 1 Si; C to 2 Si; H to 1 Si"}}, "at_the_top": {"bonds_to_the_slab_Å": {"C1–Si(l)": [1.87, 1.99], "C2–Si(l)": [1.9], "H3–Si(l)": [1.61]}, "own_bonds_Å": {"C1–C2": 1.31}, "bader_charge_e": -2.32, "bader_charges_e": {"C1": -1.2, "C2": -0.67, "H3": -0.45}, "work_function_eV": {"the_layer_alone": 4.31, "with_it": 4.45}, "wavenumbers_cm-1": "631i 300 348 379 486 527 664 1384 1523", "structure_Å": "C1 0.00 0.00 3.11; C2 0.75 -1.05 3.36; H3 0.08 -2.66 3.75; Si(l) 1.44 0.93 2.09; Si(l) -1.67 0.27 2.33; Si(l) 1.61 -1.89 1.88; Si(l) 0.01 -3.69 2.52"}}, "doubts": ["Some of these results are doubtful; see the notes after them."], "notes_on_the_results": {"doubts": ["In rev-vdW-DF2 1 of 6 starts of CHC* didn't stay as they were. The lowest of those moved an atom of the surface by 1.7 Å, 0.00 eV below the given state.", "H* moves distant atoms of the slab or the layer by up to 1.03 Å, so its energy may include a change of the face itself.", "The top moves an atom of the slab or the layer by 0.78 Å, so it doesn't simply lie on the face as that was cut.", "The clean face's top moves an atom of the slab by 0.92 Å, so it doesn't simply lie on the face as that was cut."]}, "run_times": ["a search for a fragment's layers with the learned potential PET-MAD (84 atoms): 1,604 s on 16 vCPUs (AMD EPYC).", "anneals by molecular dynamics, and relaxations with a learned potential, and not DFT (78 atoms): 102 s on one shared H100.", "relaxations with a learned potential, and not DFT (78 atoms): 2 s on one shared H100.", "rev-vdW-DF2 relaxation of a slab in our DFT code, 5 runs (78 atoms): 53 to 91 s each on 16 vCPUs (AMD EPYC).", "rev-vdW-DF2 single point on a slab in our DFT code, with a search for lower electronic states, 4 runs (78 to 81 atoms): 32 to 290 s each on 16 vCPUs (AMD EPYC, Intel Xeon).", "a search for a fragment's poses with the learned potential PET-MAD (81 atoms): 231 s on 16 vCPUs (AMD EPYC).", "a search for a step's saddles with the learned potential PET-MAD, 2 runs (81 atoms): 1,053 to 2,008 s each on 16 vCPUs (Intel Xeon).", "rev-vdW-DF2 search for a saddle and its ends in our DFT code, with the learned potential PET-MAD choosing the steps (81 atoms): 1,253 s on 16 vCPUs (Intel Xeon).", "r²SCAN+rVV10 single point on a slab in our DFT code, with a search for lower electronic states, 2 runs (78 to 81 atoms): 114 to 122 s each on 16 vCPUs (AMD EPYC).", "optB88-vdW single point on a slab in our DFT code, with a search for lower electronic states, 2 runs (78 to 81 atoms): 37 to 49 s each on 16 vCPUs (AMD EPYC, Intel Xeon).", "RPBE single point on a slab in our DFT code, with a search for lower electronic states, 2 runs (78 to 81 atoms): 26 to 30 s each on 16 vCPUs (AMD EPYC).", "rev-vdW-DF2 force constants of an adsorbate by finite differences in our DFT code (81 atoms): 496 s on 16 vCPUs (Intel Xeon)."]}